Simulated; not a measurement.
{"formula": "KErO2", "space_group": "R-3m", "property": "point defect", "of": {"defect": "F on O's site"}, "method": {"name": "HSE06 supercell at one k-point, with the atoms held where r²SCAN left them after a search in PBEsol, and corrected for its size", "program": "VASP 6.6.1, with our DFT code for the band gap and the permittivities, and pydefect 0.10.1 for the correction"}, "notes": ["Charges from +1 to −1 were calculated, in a supercell of 64 atoms whose images lie 10.0 Å apart. There, at one mean-value k-point, away from Γ, VASP relaxed nine defect structures with PBEsol, and then, with r²SCAN, the best at each charge that the defect held. A relaxation stops, often at its first step in the second functional, once it is predicted to gain under 4 meV more in the first or 8 meV in the second, and that gain is counted. One that runs out of steps may have up to 50 meV left. The size correction (after Kumagai and Oba) uses a static permittivity of 8.4 to 15.4 by axis.", "Only the nearest neighbours are listed, so longer bonds may be left out.", "The remaining notes are on the crystal's structure and ground state.", "Er is calculated as trivalent, with its 4f electrons held in the core, so their moment and levels are left out. Its PAW file is pslibrary's, regenerated with an added f projector that was set by agreement with VASP.", "The gap in r²SCAN is usually too narrow, but the 4f levels that are left out, above all Pr's and Tb's, can really lie inside a wide gap, and make the real one narrower still."], "caution": "Some of these results are doubtful; see the notes after them.", "structure": {"cell": {"a": 3.409, "c": 18.545}, "sites": [["K", "3a", 0, 0, 0], ["Er", "3b", 0, 0, 0.5], ["O", "6c", 0, 0, 0.2282]], "relaxed_in": "r²SCAN", "starting_structure": "a calculated one from the Materials Project"}, "values": {"host_band_gap_eV": 5.64, "stable_charges": [1, 0], "further_charges_may_be_stable": true, "transition_levels": [{"charges": "+1/0", "above_valence_band_eV": null, "below_conduction_band_eV": null}]}, "ground_state": {"method": "r²SCAN", "program": "our DFT code", "energy_above_hull_meV_per_atom": 0, "magnetic_order_without_4f_moments": "none"}, "notes_on_the_results": {"notes": ["VASP then ran HSE06 on two of the defect's structures and on the perfect cell, with the atoms held. Those are the states that were stable in r²SCAN or might become so, and the hybrid hasn't tested any other charge. The valence-band top is the perfect cell's highest level, moved by r²SCAN's step from its k-point to the true top, and the gap of 5.6 eV is HSE06's by our DFT code. The 4f electrons of Er are held in the core, so any band edge, level or trapping that they would bring is left out.", "As the Fermi level rises through the gap, the defect's charge goes from +1 to 0. (+1/0) isn't settled: at a charge of 0, the study in r²SCAN, with self-interaction taken out, traps its electron, and the hybrid binds it less than that study does, and by under 0.6 eV if at all, on a structure from that study. It isn't known whether the defect can turn negative.", "Counting from the valence-band top, the study from r²SCAN's energies, in the same gap, has (+1/0) at 5.34 eV. That study's energy at a charge of 0 isn't plain r²SCAN's, whose self-interaction tends to spread a carrier. The trapped electron's energy is taken from its orbital, as calculated in the same structure without that carrier. Not all of that study's levels are settled.", "At a charge of +1, it has 3 Er at 2.44 Å and 3 K at 2.75 Å, where O had 3 Er at 2.27 Å and 3 K at 2.77 Å.", "With self-interaction taken out, the study in r²SCAN traps an electron 0.30 eV from the conduction-band bottom, at a charge of 0. Methods can differ by half an eV or more on such a carrier, even on one structure.", "At a charge of −1 the extra electrons spread widely from each of the search's usual starting structures that settled in PBEsol, whose conduction band lies too low. So three distorted starting structures were relaxed again at a k-point where that band lies 0.73 eV higher. None gave a settled structure with those electrons localised in the gap. A DX centre isn't ruled out.", "These further numbers aren't settled. A state at a charge of 0 isn't counted, since a carrier is bound less than in r²SCAN with its self-interaction taken out. If it is counted, then by HSE06's own states, at +1 and 0, (+1/0) lies 0.06 eV inside the conduction band.", "No starting structure put a second electron into the first one's distortion, so a state with two may lie lower than any here, which would deepen its level or add one.", "HSE06 often makes so wide a gap too narrow, by a few tenths of an eV or, in the widest, by over 2 eV, so levels may lie further from one edge or both than is given, and one just inside the true gap may be missed.", "The remaining notes are on the crystal's structure and ground state.", "Learned potentials relaxed some other structures of this formula and put them higher, and DFT didn't calculate them, so one may still be lower."], "on_the_method": {"known_error": "Twenty donors' levels were 0.13 eV from measured ones on average, but the eight deeper than 0.1 eV were 0.3 off and the worst 1.2."}}, "run_times": {"this_property": ["Our DFT code, r²SCAN single point (4 atoms, 196 k-points): 5 s on 4 vCPUs (AMD EPYC).", "Our DFT code, HSE06 single point with band energies (4 atoms, 100 k-points, bands at 1 k-point): 14 s on 16 vCPUs (AMD EPYC).", "Our DFT code, r²SCAN single point with band energies (4 atoms, 432 k-points, bands at 4 k-points): 6 s on 4 vCPUs (AMD EPYC).", "Our DFT code, r²SCAN DFPT Γ-point phonons, permittivity and Born charges with their ground state (4 atoms, 196 k-points, 256-point k-mesh for the field's response in a reduced basis, 480-point k-mesh for the sum of the electric susceptibility): 1.8 min on 4 vCPUs (AMD EPYC).", "pydefect, finite-size charge corrections, 13 runs: 2 to 5 s each on 4 vCPUs (AMD EPYC), summing to 33 s.", "Its runs, timed or not, include those on the perfect crystal, and the semilocal search for the defect's structures."]}}